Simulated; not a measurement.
{"series": "A free film of polar orthorhombic (Pca2₁) Hf0.5Zr0.5O2 with (111) faces, 5 layers of cations thick, at -1.5% biaxial strain", "what_changes": "what cancels the polarisation's bound charge", "about": "These values are gathered from the members' own records, and the series may have further members that aren't given here. A pair of members is compared in the methods that have both. The methods disagree on it if two put it in opposite orders, each by more than any stated margin, and it's otherwise too close to tell if one is within that margin. Signs are counted likewise. A percentage is null where the mean size is within the margin. Agreement between methods doesn't show that they're right.", "quantities": [{"quantity": "the film's gap, in eV", "methods_and_checks": [{"for": ["nothing"], "about": "Single points, in VASP unless another code is named, on r²SCAN+rVV10 structures that the learned potential PET-MAD searched, at 0 K with static nuclei. One-shot HSE06 is HSE06's energy and levels on r²SCAN+rVV10's orbitals, without self-consistency. The crystals' ionisation energies in HSE06, one-shot or self-consistent, against 9 from photoemission on oxides and GaN: 7% off on average (our mark is 10%), and 3 are too large in size; the changes between them are 71% off (mark 50%), and 24 of 27 go the right way. This missed our marks. A search with twice the effort, from another seed, found a lower form, by over 0.02 J/m², in 0 of 40 bare films that keep their phase. The largest gain was 0.00 J/m², or 0% of their mean surface energy. The records give the forms so found, but a film with no such start may have missed as much. One-shot gaps are wider than self-consistent ones by 10% in TiO2, 32% in CeO2, and within 5% of them in our other compounds that had both."}, {"for": ["1 × (OH⁻ added on the polarisation's positive face and H⁺ added on its negative one)"], "about": "Single points, in VASP unless another code is named, on r²SCAN+rVV10 structures that the learned potential PET-MAD searched, at 0 K with static nuclei. One-shot HSE06 is HSE06's energy and levels on r²SCAN+rVV10's orbitals, without self-consistency. The crystals' ionisation energies in HSE06, one-shot or self-consistent, against 9 from photoemission on oxides and GaN: 7% off on average (our mark is 10%), and 3 are too large in size; the changes between them are 71% off (mark 50%), and 24 of 27 go the right way. This missed our marks. A search with twice the effort, from another seed, found a lower form, by over 0.02 J/m², in 3 of 34 films with an ending or moved ions that keep their phase. The largest gain was 0.09 J/m², or 8% of their mean surface energy. The records give the forms so found, but a film with no such start may have missed as much. With hydrogen on the faces, the levels depend on which of several nearly tied arrangements is lowest. In 33 of our first 94 watered films with several forms, those within 0.1 eV of each other differed by over 0.5 eV in the vacuum's step, and by up to 1.9 eV, or 30% of an ionisation energy. One-shot gaps are wider than self-consistent ones by 10% in TiO2, 32% in CeO2, and within 5% of them in our other compounds that had both."}], "members": [{"member": "nothing", "note": "A film that we count as having left this phase is 0.03 J/m² lower in r²SCAN+rVV10. Its faces have over 11 μC/cm² of uncancelled charge.", "r²SCAN+rVV10": 2.76, "one-shot HSE06": 3.97}, {"member": "1 × (OH⁻ added on the polarisation's positive face and H⁺ added on its negative one)", "note": "The bare film that its change counts from is only metastable, 0.03 J/m² over one that has left the phase, in r²SCAN+rVV10.", "r²SCAN+rVV10": 4.26, "one-shot HSE06": 5.5}], "agreement": {"margin": 0.05, "one-shot HSE06 against r²SCAN+rVV10": {"on_each_member's_sign": {"agree": 2, "disagree": 0}, "on_each_pair's_order": {"agree": 1, "disagree": 0}, "mean_difference": 1.23, "mean_absolute_difference_as_percent_of_the_mean_size": 34.9, "mean_absolute_difference_in_changes_between_members_as_percent_of_their_mean_size": 2.0}}}, {"quantity": "the vacuum's level beside the polarisation's negative face, over that beside its positive one, in eV", "methods_and_checks": [{"for": ["nothing"], "about": "Single points, in VASP unless another code is named, on r²SCAN+rVV10 structures that the learned potential PET-MAD searched, at 0 K with static nuclei. One-shot HSE06 is HSE06's energy and levels on r²SCAN+rVV10's orbitals, without self-consistency. It hasn't been checked against measurements. A search with twice the effort, from another seed, found a lower form, by over 0.02 J/m², in 0 of 40 bare films that keep their phase. The largest gain was 0.00 J/m², or 0% of their mean surface energy. The records give the forms so found, but a film with no such start may have missed as much."}, {"for": ["1 × (OH⁻ added on the polarisation's positive face and H⁺ added on its negative one)"], "about": "Single points, in VASP unless another code is named, on r²SCAN+rVV10 structures that the learned potential PET-MAD searched, at 0 K with static nuclei. One-shot HSE06 is HSE06's energy and levels on r²SCAN+rVV10's orbitals, without self-consistency. It hasn't been checked against measurements. A search with twice the effort, from another seed, found a lower form, by over 0.02 J/m², in 3 of 34 films with an ending or moved ions that keep their phase. The largest gain was 0.09 J/m², or 8% of their mean surface energy. The records give the forms so found, but a film with no such start may have missed as much. With hydrogen on the faces, the levels depend on which of several nearly tied arrangements is lowest. In 33 of our first 94 watered films with several forms, those within 0.1 eV of each other differed by over 0.5 eV in the vacuum's step, and by up to 1.9 eV, or 30% of an ionisation energy."}], "members": [{"member": "nothing", "note": "A film that we count as having left this phase is 0.03 J/m² lower in r²SCAN+rVV10. Its faces have over 11 μC/cm² of uncancelled charge.", "r²SCAN+rVV10": 2.16, "r²SCAN": 2.16, "PBEsol": 1.96, "LDA": 1.98}, {"member": "1 × (OH⁻ added on the polarisation's positive face and H⁺ added on its negative one)", "note": "The bare film that its change counts from is only metastable, 0.03 J/m² over one that has left the phase, in r²SCAN+rVV10.", "r²SCAN+rVV10": -0.4, "r²SCAN": -0.41, "PBEsol": -0.38, "LDA": -0.38}], "agreement": {"margin": 0.05, "all methods": {"on_each_member's_sign": {"agree": 2, "disagree": 0}, "on_each_pair's_order": {"agree": 1, "disagree": 0}}, "r²SCAN against r²SCAN+rVV10": {"on_each_member's_sign": {"agree": 2, "disagree": 0}, "on_each_pair's_order": {"agree": 1, "disagree": 0}, "mean_difference": -0.005, "mean_absolute_difference_as_percent_of_the_mean_size": 0.4, "mean_absolute_difference_in_changes_between_members_as_percent_of_their_mean_size": 0.4}, "PBEsol against r²SCAN+rVV10": {"on_each_member's_sign": {"agree": 2, "disagree": 0}, "on_each_pair's_order": {"agree": 1, "disagree": 0}, "mean_difference": -0.09, "mean_absolute_difference_as_percent_of_the_mean_size": 8.6, "mean_absolute_difference_in_changes_between_members_as_percent_of_their_mean_size": 8.6}, "LDA against r²SCAN+rVV10": {"on_each_member's_sign": {"agree": 2, "disagree": 0}, "on_each_pair's_order": {"agree": 1, "disagree": 0}, "mean_difference": -0.08, "mean_absolute_difference_as_percent_of_the_mean_size": 7.8, "mean_absolute_difference_in_changes_between_members_as_percent_of_their_mean_size": 7.8}}}, {"quantity": "the polar shift in the film's middle, as a percentage of the crystal's", "methods_and_checks": [{"for": ["nothing"], "about": "Single points, in VASP unless another code is named, on r²SCAN+rVV10 structures that the learned potential PET-MAD searched, at 0 K with static nuclei. One-shot HSE06 is HSE06's energy and levels on r²SCAN+rVV10's orbitals, without self-consistency. It hasn't been checked against measurements. A search with twice the effort, from another seed, found a lower form, by over 0.02 J/m², in 0 of 40 bare films that keep their phase. The largest gain was 0.00 J/m², or 0% of their mean surface energy. The records give the forms so found, but a film with no such start may have missed as much."}, {"for": ["1 × (OH⁻ added on the polarisation's positive face and H⁺ added on its negative one)"], "about": "Single points, in VASP unless another code is named, on r²SCAN+rVV10 structures that the learned potential PET-MAD searched, at 0 K with static nuclei. One-shot HSE06 is HSE06's energy and levels on r²SCAN+rVV10's orbitals, without self-consistency. It hasn't been checked against measurements. A search with twice the effort, from another seed, found a lower form, by over 0.02 J/m², in 3 of 34 films with an ending or moved ions that keep their phase. The largest gain was 0.09 J/m², or 8% of their mean surface energy. The records give the forms so found, but a film with no such start may have missed as much. With hydrogen on the faces, the levels depend on which of several nearly tied arrangements is lowest. In 33 of our first 94 watered films with several forms, those within 0.1 eV of each other differed by over 0.5 eV in the vacuum's step, and by up to 1.9 eV, or 30% of an ionisation energy."}], "members": [{"member": "nothing", "note": "A film that we count as having left this phase is 0.03 J/m² lower in r²SCAN+rVV10. Its faces have over 11 μC/cm² of uncancelled charge.", "r²SCAN+rVV10": 73.0}, {"member": "1 × (OH⁻ added on the polarisation's positive face and H⁺ added on its negative one)", "note": "The bare film that its change counts from is only metastable, 0.03 J/m² over one that has left the phase, in r²SCAN+rVV10.", "r²SCAN+rVV10": 103.0}]}]}